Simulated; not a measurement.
{"formula": "YRhPtAu", "space_group": "Pmmm", "property": "electric field gradients and quadrupole couplings", "method": {"name": "r²SCAN", "program": "dft", "known_error": "These runs use's own PAW data, which differ from the ground state's."}, "notes": ["The gradients are for atoms at rest. Vzz is the tensor's principal value of largest size. A coupling is the size of eQVzz/h, for the isotope's tabulated quadrupole moment Q (Stone, IAEA, INDC(NDS)-0833, 2021).", "Spin–orbit coupling is left out, which can move the gradients at and beside Pt and Au. In our tests it moved some heavy elements' by next to nothing, and Bi's in Bi₂Se₃ by over half.", "We haven't compared a gradient at Pt with measurement, so the known error doesn't cover it."], "caution": "Some of these results are doubtful; see the notes after them.", "structure": {"cell": {"a": 3.99, "b": 4.147, "c": 4.216}, "sites": [["Y", "1a", 0, 0, 0], ["Rh", "1f", 0.5, 0.5, 0], ["Pt", "1d", 0.5, 0, 0.5], ["Au", "1g", 0, 0.5, 0.5]], "relaxed_in": "r²SCAN", "starting_structure": "a calculated one from the Alexandria database"}, "values": {"sites": {"Y": {"Vzz_1e21_V_per_m2": 0.87, "asymmetry": 0.13}, "Rh": {"Vzz_1e21_V_per_m2": -3.9, "asymmetry": 0.33}, "Pt": {"Vzz_1e21_V_per_m2": -13.9, "asymmetry": 0.16}, "Au": {"Vzz_1e21_V_per_m2": -13.7, "asymmetry": 0.06, "Vzz_axis": "along a", "isotope": "197Au", "quadrupole_coupling_size_MHz": 181, "highest_NQR_line_MHz": 90.7}}}, "ground_state": {"method": "r²SCAN", "program": "dft", "energy_above_hull_meV_per_atom": 11, "magnetic_order": "none"}, "notes_on_the_results": {"notes": ["By Löwdin's projections in the DFT code, Au's d orbitals hold 9.59 electrons, and dxy + dx²−y² − (dxz + dyz)/2 − dz² is −0.01, with z along the axis of Vzz. These counts move charge from anions to cations, so they compare only between sites with like neighbours, and to about 0.03 electron. A positive imbalance makes Vzz more positive, but uneven p orbitals, which aren't counted, often outweigh it.", "The gradient at Pt is what is left of large parts that cancel.", "The gradient at Au is less sure than the known error says. Those of linear gold(I) were 11 to 38% too small, and those of square-planar gold(III) up to 1.9 mm/s off, most of all where the measured one is near zero.", "At Y, Rh and Pt, a coarser mesh of k-points may change the gradient by up to a quarter, or by 0.04 × 10²¹ V/m² where it is small."]}, "run_times": {"this_property": ["r²SCAN single point with electric field gradients (4 atoms, 14,440 k-points): 2.8 min on 4 vCPUs (Intel Xeon).", "r²SCAN single point with electric field gradients on a coarser k-mesh as a check (4 atoms, 5,488 k-points): 27 s on 4 vCPUs (AMD EPYC).", "r²SCAN single point (4 atoms, 2,904 k-points): 28 s on 4 vCPUs (AMD EPYC).", "Together these used 15 vCPU-minutes."]}}